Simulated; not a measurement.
{"formula": "CaLaGa3O7", "space_group": "P2_1", "property": "spin–orbit splittings at the band edges", "method": {"name": "r²SCAN with spin–orbit coupling", "program": "dft", "known_error": "In our tests on 11 semiconductors with no atom heavier than tellurium, r²SCAN's split-off energies were typically 5% under the measured ones (in Carrier and Wei, arXiv:cond-mat/0403409), while its gaps are usually too narrow, and its spin splittings have had only one test against measurement (Sakano et al., arXiv:1205.3005)."}, "notes": ["The bands, and so the gap, were made self-consistent with spin–orbit coupling, with no atom moved.", "The remaining notes are on the crystal's structure and ground state.", "The gap in r²SCAN is typically 20 to 30% too narrow, by our tests."], "caution": "The crystal's structure or ground state is in some doubt; see the notes after the results.", "values": {"r²SCAN_gap_without_the_coupling_eV": 3.96, "r²SCAN_gap_with_the_coupling_eV": 3.95, "valence_top_at": "Γ", "conduction_bottom_at": "Γ", "valence_spin_splitting_meV": 6, "valence_spin_splitting_coefficient_α_eV_Å": 0.08, "conduction_spin_splitting_meV": 0, "conduction_spin_splitting_coefficient_α_eV_Å": "under 0.05"}, "structure": {"cell": {"a": 5.274, "b": 7.948, "c": 7.948, "beta": 89.73}, "sites": [["Ca", "2a", 0.0275, 0, 0.4226], ["La", "2a", 0.0006, 0.1817, 0.9047], ["Ga", "2a", 0.463, 0.4862, 0.8848], ["Ga", "2a", 0.4714, 0.1989, 0.598], ["Ga", "2a", 0.495, 0.3421, 0.2401], ["O", "2a", 0.1877, 0.6973, 0.3864], ["O", "2a", 0.1958, 0.9766, 0.1085], ["O", "2a", 0.2769, 0.4154, 0.0751], ["O", "2a", 0.2997, 0.0092, 0.6778], ["O", "2a", 0.2992, 0.6898, 0.866], ["O", "2a", 0.3033, 0.3602, 0.7242], ["O", "2a", 0.309, 0.2285, 0.3968]], "relaxed_in": "r²SCAN", "starting_structure": "a guess, made by putting other elements into another crystal's structure, and relaxing or resizing it with learned potentials"}, "ground_state": {"method": "r²SCAN", "program": "dft", "energy_above_hull_meV_per_atom": 0, "magnetic_order": "none"}, "notes_on_the_results": {"notes": ["Without the coupling, neither edge is a threefold level that lies clear of the other bands, so no split-off energy is given.", "Spins at the valence edge: the band's two branches lie 5.8 meV apart. The edge lies 0.041 Å⁻¹ from Γ, where time reversal makes them meet, and under 1 meV higher than the band there. Near Γ they part by 2αk, with a linear coefficient α of 0.08 eV Å along [2 0 3], under 0.05 along [0 1 0], and next to nothing at right angles to both. The spins keep mostly to one axis, roughly along [1 0 0]. Their component along it makes up 95% of their squared length, with each direction of k weighted by its splitting squared. But the spin–orbit field that splits the branches keeps less to one axis than the spins do, since they follow it more fully along some axes than along others. The field's share, which is the largest α² over the sum of α² along α's three principal axes, is 91%, and counts as the overall share. Rashba's pattern makes up 37% of the spins' squared length, with the same weights.", "Spins at the conduction edge: the band's two branches lie within 1 meV of each other. Near Γ they have no splitting that is linear in k, or one with a coefficient under 0.05 eV Å.", "The remaining notes are on the crystal's structure and ground state.", "Learned potentials relaxed some other structures of this formula and put them higher, and DFT didn't calculate them, so one may still be lower."]}, "run_times": {"this_property": ["r²SCAN+SOC single point with band energies (24 atoms, 24 k-points, with a search for the band edges over many further k-points): 93 s on 16 vCPUs (AMD EPYC)."]}}